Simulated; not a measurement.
{"formula": "Ni12SnB5", "space_group": "Immm", "property": "Bader charges", "method": {"name": "r²SCAN, with Bader's analysis of the density", "program": "our DFT code", "known_error": "In our tests on over 100 crystals, our DFT code's and VASP's mean charges of an element differed by 0.01 e in the median, and by about 0.3 e at most, in perchlorates, where our DFT code's match a calculation with all the electrons."}, "notes": ["Sites are numbered by element in the order of the structure's list, and are given only where an element's atoms differ by 0.05 e or more.", "A Bader charge is not an oxidation state: in a salt it's usually smaller, and in an alloy it also counts how the atoms share the space.", "Our own script averages the atoms' charges, and gives any maximum of the density on a bond between two like atoms of a non-metal or metalloid to those atoms.", "Electrons between the atoms, as in an electride, count as an atom's unless the density has a maximum there.", "The values leave out spin–orbit coupling."], "values": {"mean_charges_e": {"Ni": 0.05, "Sn": 0.36, "B": -0.19}, "charges_of_unlike_sites_e": {"Ni1": -0.01, "Ni2": 0.03, "Ni3": 0.12, "B1": -0.1, "B2": -0.18, "B3": -0.24}, "mean_basin_volumes_Å3": {"Ni": 10.3, "Sn": 14.6, "B": 7.0}}, "structure": {"cell": {"a": 6.72, "b": 6.748, "c": 7.616}, "sites": [["Ni", "8l", 0, 0.1852, 0.2839], ["Ni", "8m", 0.3186, 0, 0.18], ["Ni", "8n", 0.2185, 0.3211, 0], ["Sn", "2a", 0, 0, 0], ["B", "2c", 0.5, 0.5, 0], ["B", "4h", 0, 0.3549, 0.5], ["B", "4j", 0.5, 0, 0.3841]], "relaxed_in": "r²SCAN", "starting_structure": "a calculated one from the Alexandria database"}, "ground_state": {"method": "r²SCAN", "program": "our DFT code", "energy_above_hull_meV_per_atom": 87, "magnetic_order": "none"}, "run_times": {"this_property": ["Our DFT code, r²SCAN single point with Bader charges (18 atoms, 8×8×8 k-mesh): 31 s on 16 vCPUs (Intel Xeon)."]}}